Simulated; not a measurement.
{"formula": "Pd2TiAl", "space_group": "P4/mmm", "property": "a calculation that gave no result", "of": {"calculation": "magnetocrystalline anisotropy", "settings": {"functional": "r2SCAN", "self-consistent": false}}, "method": {"name": "magnetocrystalline anisotropy, for the crystal as relaxed in r²SCAN", "program": "dft"}, "notes": ["The remaining notes are on the crystal's structure and ground state.", "r²SCAN can give a metal moments that are too large, or that the real one lacks, and can choose the wrong order."], "structure": {"cell": {"a": 2.907, "c": 7.025}, "sites": [["Pd", "2g", 0, 0, 0.2735], ["Ti", "1c", 0.5, 0.5, 0], ["Al", "1d", 0.5, 0.5, 0.5]], "relaxed_in": "r²SCAN", "starting_structure": "a calculated one from the Alexandria database"}, "ground_state": {"method": "r²SCAN", "program": "dft", "energy_above_hull_meV_per_atom": 20, "magnetic_order": "antiferromagnetic"}, "notes_on_the_results": {"notes": ["The anisotropy is not settled, since the spins' response to spin–orbit coupling could not be solved.", "The remaining notes are on the crystal's structure and ground state.", "The crystal lies 20 meV per atom above another structure of this formula, one from the Materials Project in space group Fm-3m."]}, "run_times": {"this_calculation": ["r²SCAN single point with force-theorem magnetic anisotropy, stopped by an error (8 atoms, 507 k-points, spin-polarised): 24 s on 16 vCPUs (Intel Xeon)."]}}